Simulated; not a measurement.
{"formula": "Hf4AlAs", "space_group": "I422", "property": "orbital make-up of the electronic states", "method": {"name": "r²SCAN, with Löwdin's projections of the states", "program": "our DFT code", "known_error": "In our tests on 61 crystals, our DFT code and VASP agreed within 0.05 eV on a centre and 1 point on a share nine times in ten, but another choice of orbitals often changes a share by 10 to 60% of itself, and typically moves a centre by 0.1 eV, or by 0.3 for an early metal's d and 0.7 for a metal's p."}, "notes": ["Our DFT code projects the states on free atoms' orbitals, made orthogonal by Löwdin's method, and our own script averages over energy, so counts and shares are approximate.", "A shell's centre is the mean energy of the middle 80% of its filled states, over all its element's atoms, and its marks are the means around their 10% and 90% points. Its count includes its share of the bonds, so a formally empty shell has one too.", "Energies are from the Fermi level, and states are counted down to −17 eV. A shell may have gaps between its marks, so its centre is a mean and needn't be a level. Weight in a distant band can pull a mark far out, and the centre too.", "Densities of states are of both spins, and are converged to about 5%, except beside narrow peaks and in dips. Those at the Fermi level are averaged over about 0.1 eV, so beside a steep edge they take in its tail.", "The rest of the states lies in shells that aren't named, such as most elements' outer s, or in no orbital, as between the atoms. Most metals' empty p shells aren't projected on, so their neighbours' counts and shares take in part of that weight.", "These states are calculated without spin–orbit coupling, which would split Hf 5d."], "values": {"filled_shells": {"Hf 5d": {"electrons_per_atom": 3.1, "centre_eV": -1.69, "lower_mark_eV": -5.0, "upper_mark_eV": -0.5}, "Al 3p": {"electrons_per_atom": 2.4, "centre_eV": -2.83, "lower_mark_eV": -8.3, "upper_mark_eV": -0.7}, "As 4s": {"electrons_per_atom": 1.4, "centre_eV": -12.35, "lower_mark_eV": -12.8, "upper_mark_eV": -7.6}, "As 4p": {"electrons_per_atom": 3.6, "centre_eV": -4.47, "lower_mark_eV": -6.8, "upper_mark_eV": -2.0}}, "states_at_the_fermi_level_per_eV_per_atom": 0.33, "mean_states_per_eV_per_atom_in_ranges_from_the_fermi_level": {"−1.5 to 0 eV": 0.96, "−0.3 to 0 eV": 0.37, "0 to 0.3 eV": 0.31, "0 to 1.5 eV": 0.48}, "shares_at_the_fermi_level_percent": {"Hf 5d": 84, "Al 3p": 6, "As 4p": 2, "the rest": 7}, "states_at_the_fermi_level_per_eV_per_atom_of_its_element": {"Hf 5d": 0.42, "Al 3p": 0.13, "As 4s": 0.007, "As 4p": 0.038}}, "structure": {"cell": {"a": 6.658, "c": 5.25}, "sites": [["Hf", "8j", 0.1537, 0.6537, 0.25], ["Al", "2a", 0, 0, 0], ["As", "2b", 0, 0, 0.5]], "relaxed_in": "r²SCAN", "starting_structure": "a calculated one, made by putting other elements into a structure from the Materials Project or the Crystallography Open Database and relaxing it with the learned potential PET-OMat"}, "ground_state": {"method": "r²SCAN", "program": "our DFT code", "energy_above_hull_meV_per_atom": 0, "magnetic_order": "none"}, "notes_on_the_results": {"notes": ["Within 1.5 eV of the Fermi level the density of states, per eV and atom and averaged over about 0.1 eV, is highest (1.54) at −0.80 eV. It stays above half of that from −1.48 to −0.53 eV. Within 1.5 eV of the Fermi level it is lowest (0.28) at +0.25 eV."]}, "run_times": {"this_property": ["Our DFT code, r²SCAN single point with density of states (6 atoms, 9×9×9 k-mesh, 16×16×16 k-mesh for the density of states): 31 s on 16 vCPUs (AMD EPYC)."]}}